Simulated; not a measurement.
{"formula": "CaGa4", "space_group": "C2/m", "property": "relaxed structure and formation energy", "method": {"name": "r²SCAN", "program": "dft", "known_error": "On alloys and other crystals with few anions or none in our tests, it missed measured formation enthalpies by 0.05 eV per atom and volumes by 1.5% on average."}, "notes": ["A learned potential took the relaxation's first steps, and DFT finished it. No distortion of lower symmetry was looked for, except any that an order of spins or orbitals brings, so the crystal may be unstable against one.", "The hull is built from a list of measured and predicted phases of these elements, in the same method. Most of those were relaxed by a learned potential and then loosely by DFT, which in a few left the potential's cell as it was.", "The states at the Fermi level are averaged over about 0.1 eV.", "A label such as Ga1 counts that element's sites, in the structure's order.", "The formation energy is relative to fcc Ca and α-Ga."], "caution": "Some of these results are doubtful; see the notes after them.", "values": {"formation_energy_eV_per_atom": -0.423, "energy_above_hull_meV_per_atom": 0, "cohesive_energy_eV_per_atom": 3.11, "band_gap_eV": 0.0, "states_at_fermi_level_per_eV_per_atom": 0.15, "unenhanced_sommerfeld_coefficient_mJ_per_K2_per_mol_of_atoms": 0.36, "density_g_per_cm3": 5.34, "volume_Å3_per_atom": 19.85, "magnetic_order": "none", "dimensions_of_bonding": 3, "is_polar": false, "nearest_neighbours_Å": {"Ga–Ga": 2.46, "Ca–Ga": 3.22}, "neighbours": {"Ca": "16 Ga at 3.22 to 3.50 Å", "Ga1": "8 Ga at 2.57 to 3.27 Å and 4 Ca (2 at 3.35 and 2 at 3.50 Å) [distorted cuboctahedron]", "Ga2": "5 Ga (1 at 2.46, 2 at 2.57 and 2 at 2.62 Å) and 4 Ca (1 at 3.22, 2 at 3.28 and 1 at 3.40 Å)"}, "lowest_mixture_of_other_formulas": [{"formula": "CaGa5", "space_group": "I4/mmm", "share_of_atoms": 0.686, "formation_energy_eV_per_atom": -0.342, "structure_is_by_analogy": true}, {"formula": "Ca3Ga8", "space_group": "Immm", "share_of_atoms": 0.314, "formation_energy_eV_per_atom": -0.515, "structure_is_from": "the Materials Project"}], "energy_above_that_mixture_meV_per_atom": -27}, "structure": {"cell": {"a": 6.147, "b": 6.092, "c": 6.07, "beta": 119.13}, "sites": [["Ca", "2a", 0, 0, 0], ["Ga", "4h", 0, 0.2313, 0.5], ["Ga", "4i", 0.4049, 0, 0.7689]], "relaxed_in": "r²SCAN", "before_relaxation": {"source": "a calculated one from the Materials Project", "space_group": "C2/m", "cell": {"a": 6.108, "b": 6.092, "c": 6.085, "beta": 119.71}, "sites": [["Ca", "2a", 0, 0, 0], ["Ga", "4h", 0, 0.2419, 0.5], ["Ga", "4i", 0.3939, 0, 0.7693]]}}, "notes_on_the_results": {"notes": ["Another structure of this formula, one from the Materials Project in space group I4/mmm, lies 1 meV per atom above the crystal, which counts as a tie, and has nearly the same volume.", "The relaxed crystal is itself among the listed phases, one built by analogy.", "No moments survive from a start with parallel spins.", "Its electrons could fill whole bands, but these overlap the next by at least 1.12 eV."]}, "run_times": {"relaxation_and_ground_state": ["The learned potential PET-MAD, first guess at the structure, which DFT may not use (5 atoms): 12 s on 4 vCPUs (Intel Xeon).", "r²SCAN single point, 3 runs (5 atoms): from 4 s (360 k-points, light settings) to 20 s (360 k-points, spin-polarised, light settings) on 4 vCPUs, summing to 37 s.", "r²SCAN relaxation, 2 runs (5 atoms): 19 s (360 k-points, 12 steps) and 22 s (864 k-points, 8 steps) on 16 vCPUs (AMD EPYC).", "r²SCAN single point with band energies (5 atoms, 567 k-points, bands at 554 k-points): 6 s on 16 vCPUs (AMD EPYC).", "Together these used 16 vCPU-minutes."]}}